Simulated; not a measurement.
{"formula": "Zn2TiON2", "space_group": "Cmc2_1", "property": "Raman spectrum", "method": {"name": "harmonic modes at Γ, from force constants, Born charges and Raman tensors by perturbation theory in r²SCAN, with Placzek's formula for a powder's areas at 532 nm and 300 K, off resonance", "program": "The DFT code, with our own scripts for the modes, their symmetries and their areas", "known_error": "In our tests on 40 insulators, half of 110 measured Raman lines were met within 1.4%, and nine in ten within 7%; the line of largest area was the one that is measured strongest in 8 of 10 crystals (whose spectra we took from memory), and no efficiency was set against a measured one."}, "notes": ["Strongest means of largest area. Widths aren't calculated, and a narrow line may stand taller.", "Only a few kinds of bond are examined in naming a mode's motion, so it may also stretch others.", "Stability away from Γ wasn't calculated.", "The remaining notes are on the crystal's structure and ground state.", "The gap in r²SCAN is typically 20 to 30% too narrow, by our tests."], "caution": "Some of these results are doubtful; see the notes after them.", "values": {"lines_allowed_by_symmetry": 33, "strongest_line_cm-1": 801, "strongest_line_percent_of_area": 39, "strongest_line_efficiency_1e-9_per_cm_per_sr": 590, "total_efficiency_1e-9_per_cm_per_sr": 1500, "lines": [{"frequency_cm-1": 93, "symmetry": "A2", "area_percent_of_strongest": 9, "kinetic_energy_and_motion": "Zn 88%"}, {"frequency_cm-1": 107, "symmetry": "A1", "area_percent_of_strongest": 1, "kinetic_energy_and_motion": "Zn 80%"}, {"frequency_cm-1": 139, "symmetry": "A2", "area_percent_of_strongest": "<1", "kinetic_energy_and_motion": "Zn 85%"}, {"frequency_cm-1": 141, "symmetry": "B1", "area_percent_of_strongest": 2, "kinetic_energy_and_motion": "Zn 83%"}, {"frequency_cm-1": 142, "symmetry": "B2", "area_percent_of_strongest": 3, "kinetic_energy_and_motion": "Zn 97%"}, {"frequency_cm-1": 149, "symmetry": "A1", "area_percent_of_strongest": 6, "kinetic_energy_and_motion": "Zn 86%"}, {"frequency_cm-1": 168, "symmetry": "B1", "area_percent_of_strongest": 4, "kinetic_energy_and_motion": "Zn 86%"}, {"frequency_cm-1": 171, "symmetry": "A2", "area_percent_of_strongest": "<1", "kinetic_energy_and_motion": "Zn 70%, Ti 19%"}, {"frequency_cm-1": 188, "symmetry": "A1", "area_percent_of_strongest": 4, "kinetic_energy_and_motion": "Ti 43%, Zn 38%, O 16%"}, {"frequency_cm-1": 190, "symmetry": "B2", "area_percent_of_strongest": 11, "kinetic_energy_and_motion": "Zn 61%, Ti 26%"}, {"frequency_cm-1": 235, "symmetry": "B2", "area_percent_of_strongest": 1, "kinetic_energy_and_motion": "Zn 52%, Ti 27%, O 20%"}, {"frequency_cm-1": 244, "symmetry": "B1", "area_percent_of_strongest": "<1", "kinetic_energy_and_motion": "Zn 56%, O 32%"}, {"frequency_cm-1": 262, "symmetry": "A1", "area_percent_of_strongest": 11, "kinetic_energy_and_motion": "Ti 54%, O 21%, Zn 19%"}, {"frequency_cm-1": 277, "symmetry": "A2", "area_percent_of_strongest": 7, "kinetic_energy_and_motion": "Zn 40%, Ti 26%, O 21%"}, {"frequency_cm-1": 295, "symmetry": "A2", "area_percent_of_strongest": 6, "kinetic_energy_and_motion": "O 73%, Ti 19%"}, {"frequency_cm-1": 323, "symmetry": "B2", "area_percent_of_strongest": 1, "kinetic_energy_and_motion": "Ti 50%, O 25%, Zn 20%"}, {"frequency_cm-1": 357, "symmetry": "B1", "area_percent_of_strongest": "<1", "kinetic_energy_and_motion": "O 50%, Ti 30%"}, {"frequency_cm-1": 448, "symmetry": "A1", "area_percent_of_strongest": 8, "kinetic_energy_and_motion": "O 47%, N 29%, Ti 19%"}, {"frequency_cm-1": 470, "symmetry": "B2", "area_percent_of_strongest": 3, "kinetic_energy_and_motion": "N 74%"}, {"frequency_cm-1": 470, "symmetry": "A1", "area_percent_of_strongest": 3, "kinetic_energy_and_motion": "N 57%, O 24%"}, {"frequency_cm-1": 481, "symmetry": "B1", "area_percent_of_strongest": 2, "kinetic_energy_and_motion": "N 92%"}, {"frequency_cm-1": 501, "symmetry": "A2", "area_percent_of_strongest": "<1", "kinetic_energy_and_motion": "N 90%"}, {"frequency_cm-1": 514, "symmetry": "A2", "area_percent_of_strongest": 3, "kinetic_energy_and_motion": "N 96%"}, {"frequency_cm-1": 517, "symmetry": "B2", "area_percent_of_strongest": 7, "kinetic_energy_and_motion": "O 47%, Ti 33%, N 18%; stretches Ti–O"}, {"frequency_cm-1": 533, "symmetry": "B1", "area_percent_of_strongest": 7, "kinetic_energy_and_motion": "N 91%"}, {"frequency_cm-1": 533, "symmetry": "A1", "area_percent_of_strongest": 6, "kinetic_energy_and_motion": "N 92%"}, {"frequency_cm-1": 556, "symmetry": "A1", "area_percent_of_strongest": 18, "kinetic_energy_and_motion": "O 76%, Ti 23%; stretches Ti–O"}, {"frequency_cm-1": 559, "symmetry": "B2", "area_percent_of_strongest": 2, "kinetic_energy_and_motion": "N 92%"}, {"frequency_cm-1": 576, "symmetry": "B2", "area_percent_of_strongest": 2, "kinetic_energy_and_motion": "O 74%, Ti 22%; stretches Ti–O"}, {"frequency_cm-1": 692, "symmetry": "A2", "area_percent_of_strongest": 4, "kinetic_energy_and_motion": "N 75%, Ti 25%; stretches Ti–N"}, {"frequency_cm-1": 698, "symmetry": "B1", "area_percent_of_strongest": "<1", "kinetic_energy_and_motion": "N 78%, Ti 22%; stretches Ti–N"}, {"frequency_cm-1": 785, "symmetry": "B2", "area_percent_of_strongest": 22, "kinetic_energy_and_motion": "N 85%; stretches Ti–N"}, {"frequency_cm-1": 801, "symmetry": "A1", "area_percent_of_strongest": 100, "kinetic_energy_and_motion": "N 88%; stretches Ti–N"}], "optical_modes_by_where_symmetry_allows_them": {"Raman": "8A2", "Raman and infrared": "9A1 + 7B1 + 9B2"}, "mean_electronic_permittivity": 5.87}, "structure": {"cell": {"a": 9.656, "b": 5.635, "c": 5.343}, "sites": [["Zn", "8b", 0.1786, 0.1464, 0], ["Ti", "4a", 0, 0.3331, 0.4812], ["O", "4a", 0, 0.3497, 0.8424], ["N", "8b", 0.1566, 0.1797, 0.3675]], "relaxed_in": "r²SCAN", "starting_structure": "a calculated one, made by putting other elements into a structure from the Materials Project or the Crystallography Open Database and relaxing it with the learned potential PET-OMat"}, "ground_state": {"method": "r²SCAN", "program": "dft", "energy_above_hull_meV_per_atom": 18, "magnetic_order": "none"}, "notes_on_the_results": {"notes": ["In the vibration at 801 cm⁻¹, with the largest move of an atom taken as 0.1 Å, the first-order changes of length include +0.12 Å for Ti–N (1.84 Å long) and −0.04 to −0.03 Å for Zn–N (1.98 to 2.00 Å long).", "With a least direct gap of only 2.33 eV in r²SCAN, the Raman strengths are rough, and in our test a gap of 1.2 eV gave ZnO the wrong strongest line. They grow fast as a gap narrows, so any error in the gap shows in them, and a laser of 2.33 eV that is near the real gap, or above it, gives other strengths, by resonance.", "Polar modes are given at their transverse frequencies, with only the Raman area that is scattered within about 15 cm⁻¹ of those. Their longitudinal and oblique waves scatter at other frequencies, up to 846 cm⁻¹, and are left out of the lines, the total and the shares."]}, "run_times": {"this_property": ["r²SCAN DFPT Γ-point phonons, permittivity and Born charges with their ground state (12 atoms, 5×5×5 k-mesh, further k-points of its own for the field's response): 55 s on 16 vCPUs (Intel Xeon).", "r²SCAN DFPT Raman tensors and χ⁽²⁾ with their ground state (12 atoms, 80 k-points, further k-points of its own for the field's response): 31 s on 16 vCPUs (AMD EPYC).", "Together these used 23 vCPU-minutes."]}}